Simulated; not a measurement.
{"formula": "Cu5Au3Zn3", "space_group": "Cm", "property": "Bader charges", "method": {"name": "r²SCAN, with Bader's analysis of the density", "program": "our DFT code", "known_error": "In our tests on over 100 crystals, our DFT code's and VASP's mean charges of an element differed by 0.01 e in the median, and by about 0.3 e at most, in perchlorates, where our DFT code's match a calculation with all the electrons."}, "notes": ["Sites are numbered by element in the order of the structure's list, and are given only where an element's atoms differ by 0.05 e or more.", "A Bader charge is not an oxidation state: in a salt it's usually smaller, and in an alloy it also counts how the atoms share the space.", "Our own script averages the atoms' charges, and gives any maximum of the density on a bond between two like atoms of a non-metal or metalloid to those atoms.", "Electrons between the atoms, as in an electride, count as an atom's unless the density has a maximum there.", "The values leave out spin–orbit coupling."], "values": {"mean_charges_e": {"Cu": 0.12, "Au": -0.57, "Zn": 0.37}, "charges_of_unlike_sites_e": {"Cu1": 0.04, "Cu2": 0.21, "Cu3": 0.07, "Zn1": 0.33, "Zn2": 0.39}, "mean_basin_volumes_Å3": {"Cu": 12.3, "Au": 19.5, "Zn": 12.0}}, "structure": {"cell": {"a": 7.533, "b": 10.114, "c": 4.477, "beta": 113.62}, "sites": [["Cu", "2a", 0, 0, 0], ["Cu", "4b", 0.1643, 0.3648, 0.6125], ["Cu", "4b", 0.2987, 0.1305, 0.3899], ["Au", "2a", 0.6924, 0, 0.1319], ["Au", "4b", 0.4755, 0.2331, 0.9969], ["Zn", "2a", 0.3046, 0, 0.8989], ["Zn", "4b", 0.4928, 0.363, 0.5092]], "relaxed_in": "r²SCAN", "starting_structure": "a calculated one from the Alexandria database"}, "ground_state": {"method": "r²SCAN", "program": "our DFT code", "energy_above_hull_meV_per_atom": 67, "magnetic_order": "none"}, "run_times": {"this_property": ["Our DFT code, r²SCAN single point with Bader charges (11 atoms, 624 k-points): 55 s on 16 vCPUs (Intel Xeon)."]}}